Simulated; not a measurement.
{"formula": "Cs3TbBi2Te6", "space_group": "C2/m", "property": "refractive index and optical absorption", "method": {"name": "r²SCAN+rVV10 by independent particles, moved to HSE06's gap, without excitons, local fields, phonons or spin–orbit coupling", "program": "Our DFT code (and our DFT code for the ground state's spin–orbit coupling)", "known_error": "We have no test with 4f electrons held in the core, and in our tests on 54 other crystals with direct gaps over 1.2 eV, it missed the refractive index measured below the gap by 3% on average."}, "notes": ["If p, d or f levels of Bi and Te form a band edge, spin–orbit coupling mixes them, which can brighten a weak or forbidden transition, though not one that parity forbids, and can shrink the spread between polarisations. The 4f electrons of Tb are held in the core, so every transition from or to them is missing, and the real crystal can absorb light below these onsets.", "The onsets share the error of HSE06's gap. In our tests on 56 compounds of Tl, Pb or Bi, HSE06 without spin–orbit coupling missed the measured gap by 0.5 eV on average, and was usually too wide.", "Coordinates of k are in the reciprocal axes of the conventional cell.", "The remaining notes are on the crystal's structure and ground state.", "Tb is calculated as trivalent, with its 4f electrons held in the core, so their moment and levels are left out. Its PAW file is pslibrary's, regenerated with an added f projector that was set by agreement with VASP.", "Without spin–orbit coupling, the gap in r²SCAN+rVV10 of a compound of Pb, Bi or Po can be far wider than the real one, as it is in PbTe and Bi₂Te₃.", "With spin–orbit coupling a gap in r²SCAN+rVV10 is usually too narrow, so it needn't be nearer the real one than the gap without."], "structure": {"cell": {"a": 7.916, "b": 13.709, "c": 9.236, "beta": 106.59}, "sites": [["Cs", "2a", 0, 0, 0], ["Cs", "4g", 0, 0.3319, 0], ["Tb", "2d", 0, 0.5, 0.5], ["Bi", "4h", 0, 0.1665, 0.5], ["Te", "4i", 0.235, 0, 0.6936], ["Te", "8j", 0.2291, 0.3352, 0.6931]], "relaxed_in": "r²SCAN+rVV10", "starting_structure": "a calculated one from the Alexandria database"}, "values": {"refractive_index_at_long_wavelengths": 2.96, "electronic_permittivity": 8.79, "refractive_index_at_589_nm": 3.66, "refractive_index_at_589_nm_by_polarisation": {"perpendicular to the ab plane": 3.18, "along b": 3.9, "along a": 3.9}, "birefringence_at_long_wavelengths": 0.292, "birefringence_at_589_nm": 0.719, "abbe_number": null, "onset_of_direct_absorption_at_1_per_μm_eV": 2.45, "onset_above_band_gap_eV": 0.22, "onset_of_direct_absorption_at_10_per_μm_eV": 2.52, "direct_absorption_at_589_nm_per_μm": 0, "efficiency_of_an_ideal_solar_cell_0.5_μm_thick_by_direct_absorption_percent": 12.4}, "ground_state": {"method": "r²SCAN+rVV10", "program": "Our DFT code, and our DFT code for spin–orbit coupling", "energy_above_hull_meV_per_atom": 4, "magnetic_order_without_4f_moments": "none"}, "notes_on_the_results": {"notes": ["Every transition is moved up by 0.23 eV, which makes the least direct gap 2.33 eV, as in HSE06. The band gap in HSE06 is 2.23 eV, and without phonons nothing is absorbed between the two.", "The transition across r²SCAN+rVV10's least direct gap, at the zone-boundary point k = (0, 0, 0.5), is forbidden or nearly so: its Kane energy 2|p|²/m is under 0.01 eV. The first transition at that point whose mean Kane energy is 1 eV or more lies 0.34 eV higher.", "Some polarisation reaches 1 per μm at 2.43 eV, and at 2.52 eV all of them do, a spread of 0.08 eV. The first polarisation lies along b and the last nearly perpendicular to the ab plane, 90° apart.", "Up to 9 eV, the mean ε₂, smoothed by 0.1 eV, has peaks of 16 at 3.5 eV, 5.9 at 5.5 eV and 3.2 at 7.7 eV.", "The mean index rises by 1.6821 from 656 to 486 nm, for an Abbe number of 1.6, which doesn't count, since the crystal absorbs at or near those wavelengths.", "The mean indices, the absorption, its onsets and the efficiency are from n and k averaged over the three principal polarisations, whose permittivities are the eigenvalues of the complex tensor. The electronic permittivity is the mean of those eigenvalues in the static limit, and so needn't be the mean index squared.", "Sunlight (AM1.5G) offers 10.2 mA/cm² above the band gap of 2.23 eV, of which a film 500 nm thick on a mirror, with no reflection at its front, absorbs 7.0 by direct transitions. With only the radiative loss of a perfect absorber with that gap, a film's efficiency would be 12.4%.", "Spin–orbit coupling, which is left out, narrows the least direct gap by an estimated 0.68 eV, and may move the onsets by as much. The absorption at 589 nm could then be much stronger. A solar cell's efficiency could be far from this one. That estimate is from r²SCAN's gaps with and without the coupling, in our DFT code.", "The remaining notes are on the crystal's structure and ground state.", "The earlier builds can't add it with PAW files that hold 4f electrons in the core. The two runs' gaps are 1.27 eV with the coupling and 1.99 eV without it, and the gap that is given adds that change to the ground state's own."]}, "run_times": {"this_property": ["Our DFT code, HSE06 single point with band energies (12 atoms, 3×3×3 k-mesh, bands at 7 k-points): 2.6 min on 16 vCPUs (AMD EPYC).", "Our DFT code, r²SCAN+rVV10 single point with independent-particle optics (12 atoms, 36 k-points, 168 bands, k·p interpolation between the k-points): 3.2 min on 4 vCPUs (Intel Xeon).", "Our DFT code, r²SCAN+rVV10 single point with independent-particle optics (12 atoms, 36 k-points, 1 k-point for the optics, 32 empty bands): 82 s on 4 vCPUs (Intel Xeon).", "Together these used 61 vCPU-minutes."]}}